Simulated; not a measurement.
{"material": "amorphous B₀.₆Dy₀.₄O₀.₉₁N₀.₃₉ on 4H-SiC", "family": "amorphous insulators on GaN and silicon carbide", "design": {"channel": "4H-SiC", "host": "B", "guest": "Dy", "share": 0.4, "nitrogen": 0.3}, "what": "one cell of amorphous B₀.₆Dy₀.₄O₀.₉₁N₀.₃₉", "formula": "Dy21B31N20O48", "method": "Quenched from the melt with the learned potential PET-MAD, which also gave the vibrations, and relaxed with its cell in r²SCAN (our DFT code). The gap with vibrations is from one snapshot, so its difference from the gap at rest is noisy. A gap is at Γ. It passes over one filled level for every 20 anions, and up to as many empty ones that are spread over fewer than ten atoms. The optical permittivity is from r²SCAN in VASP.", "check_against_measurements": {"summary": "Barriers for holes were compared with 18 photoemission values from three groups, mostly of simple oxides on GaN. A change of insulator within one group's values was 0.63 eV off, against 1.03 eV for predicting no change, but among the metal oxides alone it was hardly better than predicting no change. Barriers for electrons failed the same check (1.6 eV off, no better than no change), and oxynitrides, the interface's own dipole and the other properties are unchecked.", "properties": {"barrier for holes": {"bar": "missed, with an error in a change of 0.63 eV, where 0.5 was allowed and predicting no change gives 1.03", "least_change_taken_as_resolved": "0.65 eV"}}, "failed": {"barrier for electrons": "an error in a change of 1.63 eV, against a bar of 0.50 and 1.60 for predicting no change"}}, "known_limit": "Against 12 measured cases on GaN and SiC, ten of this method's conduction edges were within about 0.8 eV, as often high as low. MgO's was about 3 eV too low, and that of an oxide of Al and Ti 1.5 eV too high. So a change in the barrier for electrons between insulators was no better than predicting none. Where our DFT code holds a lanthanide's 4f shell in the core, it uses pslibrary's PAW files with an added f projector. That projector was set by agreement with VASP, so a repeat in VASP isn't wholly independent.", "caveats": ["The learned potential treated Dy as Y. DFT has Dy with its 4f shell in the core, so the edges leave out any 4f levels.", "By our own rule, a cell is partly crystallised if its cations' strongest Bragg peak is over half a perfect crystal's. Glassy ones have 0.15 to 0.4 of it, and some lie between.", "The hybrid's gaps of these glasses can miss those of real films by about 2 eV either way. Silica's is 9.9 eV against a measured 8.9 (Afanas'ev and Stesmans, 2000), and MgO's barriers on GaN are 2.3 eV for holes and 0.1 for electrons, against a measured 1.2 and 2.8 (Supardan and colleagues, 2019)."], "quench_ps": 14.7, "partly_crystallised": false, "density_g_cm3": 5.268, "optical_permittivity_zz": 3.43, "gap_ev": {"r2scan": 4.041, "hse06": 4.977, "dielectric_dependent_pbe0": 6.067, "dielectric_dependent_pbe0_with_vibrations": 5.712}, "cations": {"B": {"anions_around": 2.935, "median_bond_angstrom": 1.406}, "Dy": {"anions_around": 6.571, "median_bond_angstrom": 2.349}}, "largest_force_left_ev_angstrom": 0.038, "structure_from_learned_potential": {"lattice_angstrom": [[11.542, 0.0, 0.0], [0.0, 11.542, 0.0], [0.0, 0.0, 11.542]], "sites_fractional": [["O", 0.9656, 0.4517, 0.1104], ["B", 0.9139, 0.6395, 0.6561], ["O", 0.7458, 0.691, 0.4008], ["O", 0.6626, 0.4647, 0.1437], ["B", 0.8841, 0.5317, 0.849], ["O", 0.6978, 0.085, 0.2183], ["B", 0.0048, 0.4247, 0.0007], ["Dy", 0.1401, 0.6137, 0.7318], ["O", 0.1262, 0.1243, 0.4515], ["B", 0.3484, 0.6404, 0.4992], ["Dy", 0.4349, 0.6047, 0.781], ["O", 0.2625, 0.9838, 0.1258], ["N", 0.7391, 0.7678, 0.2083], ["Dy", 0.7123, 0.7574, 0.8409], ["O", 0.4873, 0.0672, 0.9696], ["N", 0.3312, 0.1669, 0.4448], ["N", 0.5192, 0.7236, 0.1639], ["O", 0.9294, 0.4281, 0.9074], ["B", 0.775, 0.7855, 0.3347], ["B", 0.8772, 0.348, 0.413], ["O", 0.56, 0.6626, 0.9593], ["O", 0.1812, 0.7916, 0.7409], ["O", 0.7845, 0.5763, 0.8932], ["O", 0.1074, 0.8878, 0.0261], ["O", 0.3256, 0.5624, 0.0837], ["B", 0.2142, 0.4121, 0.9291], ["Dy", 0.7853, 0.5693, 0.2561], ["Dy", 0.8762, 0.2761, 0.7787], ["B", 0.3796, 0.3098, 0.0098], ["B", 0.0285, 0.0773, 0.759], ["O", 0.6006, 0.9262, 0.8715], ["B", 0.2399, 0.8868, 0.7631], ["N", 0.0801, 0.1811, 0.7554], ["B", 0.0592, 0.0122, 0.4415], ["Dy", 0.5325, 0.1736, 0.133], ["O", 0.1694, 0.4473, 0.5926], ["N", 0.9807, 0.6097, 0.2568], ["B", 0.3532, 0.822, 0.9401], ["N", 0.001, 0.3542, 0.4168], ["Dy", 0.6362, 0.3425, 0.4496], ["O", 0.9809, 0.9789, 0.7751], ["N", 0.8436, 0.1406, 0.901], ["O", 0.2576, 0.9851, 0.6994], ["Dy", 0.251, 0.1225, 0.8468], ["N", 0.243, 0.5243, 0.8859], ["Dy", 0.3845, 0.6091, 0.2621], ["O", 0.6556, 0.3179, 0.6505], ["B", 0.4396, 0.146, 0.3893], ["N", 0.5447, 0.447, 0.7793], ["B", 0.2271, 0.1612, 0.3844], ["B", 0.5958, 0.4252, 0.2356], ["O", 0.7148, 0.3063, 0.8884], ["O", 0.3769, 0.1897, 0.7264], ["O", 0.5783, 0.8849, 0.2783], ["N", 0.0129, 0.999, 0.3294], ["B", 0.6407, 0.9767, 0.7646], ["B", 0.2888, 0.5958, 0.9796], ["O", 0.0658, 0.6254, 0.0619], ["O", 0.5388, 0.1579, 0.4605], ["O", 0.1315, 0.0845, 0.9968], ["O", 0.9108, 0.2176, 0.6034], ["O", 0.3172, 0.708, 0.9292], ["B", 0.8157, 0.8318, 0.1255], ["Dy", 0.0966, 0.2694, 0.5727], ["O", 0.4946, 0.3167, 0.9836], ["N", 0.439, 0.7112, 0.4551], ["O", 0.715, 0.2051, 0.0625], ["Dy", 0.8797, 0.9012, 0.5961], ["Dy", 0.3819, 0.8989, 0.24], ["O", 0.8004, 0.8377, 0.0069], ["B", 0.7729, 0.1388, 0.1479], ["B", 0.2691, 0.2333, 0.1908], ["B", 0.9171, 0.9256, 0.2957], ["N", 0.2711, 0.5561, 0.4303], ["O", 0.8893, 0.1358, 0.1436], ["O", 0.113, 0.3803, 0.9825], ["O", 0.5702, 0.714, 0.7241], ["Dy", 0.6224, 0.6863, 0.5475], ["O", 0.8191, 0.714, 0.6593], ["O", 0.8035, 0.4435, 0.3985], ["B", 0.0093, 0.5651, 0.1446], ["B", 0.5166, 0.7388, 0.0414], ["O", 0.5781, 0.0618, 0.715], ["B", 0.7618, 0.2123, 0.9508], ["Dy", 0.9426, 0.9951, 0.9964], ["O", 0.0458, 0.9568, 0.5401], ["N", 0.4566, 0.8511, 0.0022], ["O", 0.9975, 0.6499, 0.57], ["Dy", 0.9969, 0.1902, 0.288], ["O", 0.263, 0.7539, 0.2477], ["N", 0.3192, 0.6012, 0.6197], ["N", 0.1952, 0.2003, 0.271], ["O", 0.3746, 0.9175, 0.4427], ["N", 0.9452, 0.5591, 0.7478], ["O", 0.6023, 0.4974, 0.5742], ["O", 0.7353, 0.9186, 0.728], ["N", 0.3493, 0.2705, 0.1205], ["B", 0.6101, 0.7912, 0.2148], ["B", 0.2558, 0.5178, 0.5493], ["B", 0.6025, 0.4275, 0.6721], ["Dy", 0.5407, 0.2407, 0.7952], ["N", 0.8142, 0.2359, 0.4155], ["O", 0.561, 0.5014, 0.3191], ["O", 0.3001, 0.9052, 0.8729], ["O", 0.5604, 0.879, 0.5157], ["N", 0.9133, 0.8899, 0.1747], ["N", 0.8311, 0.8839, 0.3814], ["O", 0.7909, 0.0638, 0.5378], ["B", 0.4553, 0.8362, 0.4713], ["B", 0.5135, 0.9553, 0.949], ["O", 0.5821, 0.3103, 0.2581], ["Dy", 0.4096, 0.0513, 0.5976], ["B", 0.1724, 0.9857, 0.0523], ["Dy", 0.0901, 0.776, 0.1761], ["B", 0.838, 0.1704, 0.5192], ["Dy", 0.632, 0.4709, 0.9562], ["Dy", 0.6643, 0.0158, 0.3937], ["Dy", 0.0574, 0.5423, 0.4207], ["O", 0.2958, 0.3206, 0.9216], ["O", 0.4546, 0.0914, 0.2841]]}, "structure_after_r2scan": {"lattice_angstrom": [[11.471, -0.07, -0.061], [-0.07, 11.395, -0.239], [-0.061, -0.239, 11.572]], "sites_fractional": [["O", 0.9497, 0.4652, 0.1046], ["B", 0.9102, 0.6413, 0.6532], ["O", 0.7455, 0.6898, 0.3963], ["O", 0.6563, 0.467, 0.1507], ["B", 0.8843, 0.5368, 0.8459], ["O", 0.6928, 0.0782, 0.2136], ["B", 0.9986, 0.4302, 0.0003], ["Dy", 0.1394, 0.6104, 0.7338], ["O", 0.1312, 0.125, 0.4522], ["B", 0.3521, 0.6374, 0.4976], ["Dy", 0.4388, 0.606, 0.7797], ["O", 0.2385, 0.9502, 0.1298], ["N", 0.7382, 0.7623, 0.2044], ["Dy", 0.7115, 0.7587, 0.8364], ["O", 0.4717, 0.0724, 0.9612], ["N", 0.3372, 0.1669, 0.4463], ["N", 0.5121, 0.7296, 0.1561], ["O", 0.9362, 0.4341, 0.8978], ["B", 0.7744, 0.7839, 0.3314], ["B", 0.878, 0.3433, 0.412], ["O", 0.5602, 0.6694, 0.9521], ["O", 0.1738, 0.7919, 0.7296], ["O", 0.7852, 0.5794, 0.8937], ["O", 0.0896, 0.8772, 0.0056], ["O", 0.332, 0.5605, 0.0727], ["B", 0.2049, 0.4062, 0.936], ["Dy", 0.7971, 0.5633, 0.2562], ["Dy", 0.8623, 0.2822, 0.7742], ["B", 0.3781, 0.3192, 0.0204], ["B", 0.0301, 0.0822, 0.7593], ["O", 0.599, 0.9317, 0.8725], ["B", 0.2384, 0.885, 0.7558], ["N", 0.0877, 0.1844, 0.7567], ["B", 0.0637, 0.0105, 0.4423], ["Dy", 0.5304, 0.1769, 0.1337], ["O", 0.168, 0.4527, 0.5939], ["N", 0.9891, 0.6157, 0.2605], ["B", 0.344, 0.8227, 0.9367], ["N", 0.0019, 0.3523, 0.4158], ["Dy", 0.6398, 0.3403, 0.4537], ["O", 0.9804, 0.9825, 0.7722], ["N", 0.8442, 0.1466, 0.8978], ["O", 0.2691, 0.9799, 0.6945], ["Dy", 0.2561, 0.1202, 0.8469], ["N", 0.2303, 0.5151, 0.8847], ["Dy", 0.3813, 0.6024, 0.2588], ["O", 0.6734, 0.319, 0.6634], ["B", 0.4428, 0.1446, 0.388], ["N", 0.5485, 0.4476, 0.7844], ["B", 0.2316, 0.1627, 0.3868], ["B", 0.5946, 0.4265, 0.244], ["O", 0.7157, 0.3141, 0.9021], ["O", 0.3786, 0.1936, 0.7259], ["O", 0.5812, 0.8742, 0.2915], ["N", 0.0211, 0.992, 0.3282], ["B", 0.6439, 0.981, 0.7684], ["B", 0.2846, 0.5913, 0.9725], ["O", 0.073, 0.6275, 0.0655], ["O", 0.5444, 0.1577, 0.4585], ["O", 0.1364, 0.0767, 0.9968], ["O", 0.9161, 0.2203, 0.6032], ["O", 0.3088, 0.7057, 0.922], ["B", 0.8134, 0.8281, 0.123], ["Dy", 0.0995, 0.2709, 0.5778], ["O", 0.4925, 0.3224, 0.9889], ["N", 0.4397, 0.7102, 0.4526], ["O", 0.7124, 0.1978, 0.0621], ["Dy", 0.8805, 0.8997, 0.5955], ["Dy", 0.3831, 0.8941, 0.2391], ["O", 0.7924, 0.8389, 0.0056], ["B", 0.7694, 0.1325, 0.1464], ["B", 0.2734, 0.248, 0.2011], ["B", 0.92, 0.9215, 0.294], ["N", 0.2724, 0.55, 0.4288], ["O", 0.887, 0.1306, 0.1446], ["O", 0.1059, 0.3791, 0.9957], ["O", 0.5685, 0.7154, 0.718], ["Dy", 0.6212, 0.6804, 0.5419], ["O", 0.8131, 0.7136, 0.6561], ["O", 0.8034, 0.4389, 0.396], ["B", 0.0117, 0.5728, 0.1462], ["B", 0.5119, 0.7442, 0.0348], ["O", 0.5831, 0.0659, 0.7181], ["B", 0.7632, 0.2157, 0.9541], ["Dy", 0.9346, 0.9936, 0.9901], ["O", 0.0465, 0.9593, 0.54], ["N", 0.4508, 0.8548, 0.9956], ["O", 0.9932, 0.6518, 0.5682], ["Dy", 0.0031, 0.1831, 0.2878], ["O", 0.2663, 0.7473, 0.254], ["N", 0.3255, 0.6029, 0.6184], ["N", 0.1999, 0.2055, 0.2762], ["O", 0.3814, 0.9184, 0.4376], ["N", 0.9416, 0.5643, 0.7442], ["O", 0.6066, 0.4918, 0.5819], ["O", 0.74, 0.9227, 0.7346], ["N", 0.3539, 0.2909, 0.1349], ["B", 0.6093, 0.786, 0.2147], ["B", 0.258, 0.5181, 0.5486], ["B", 0.6113, 0.4261, 0.6808], ["Dy", 0.5405, 0.2435, 0.8044], ["N", 0.8147, 0.2288, 0.4171], ["O", 0.5547, 0.5015, 0.3284], ["O", 0.2902, 0.9054, 0.8716], ["O", 0.5638, 0.8807, 0.5211], ["N", 0.9136, 0.8866, 0.1721], ["N", 0.8346, 0.8834, 0.3794], ["O", 0.7925, 0.0624, 0.5436], ["B", 0.4603, 0.8363, 0.4697], ["B", 0.5056, 0.9594, 0.9431], ["O", 0.5902, 0.3091, 0.2639], ["Dy", 0.4179, 0.0505, 0.5955], ["B", 0.1617, 0.9704, 0.0423], ["Dy", 0.0983, 0.7896, 0.1737], ["B", 0.8411, 0.1686, 0.5207], ["Dy", 0.632, 0.48, 0.964], ["Dy", 0.6716, 0.017, 0.3922], ["Dy", 0.0628, 0.5443, 0.4208], ["O", 0.29, 0.3166, 0.9345], ["O", 0.4532, 0.0906, 0.2794]]}, "run_times": ["r²SCAN and HSE06 on the channel's crystal in our DFT code (8 atoms): 8 s on 16 vCPUs (Intel Xeon).", "melt, quench and vibrations of the glass with PET-MAD, 6 runs (120 atoms): 1,393 to 1,706 s each on 4 vCPUs (Intel Xeon).", "r²SCAN relaxation of the glass in our DFT code, 6 runs (120 atoms): 277 to 941 s each on 16 vCPUs (Intel Xeon).", "levels of the glass in our DFT code, once with HSE06 and twice with dielectric-dependent PBE0, 6 runs (120 atoms): 308 to 363 s each on 16 vCPUs (Intel Xeon).", "melt and quench of the insulator on the channel with PET-MAD, 10 runs (294 atoms): 1,207 to 2,501 s each on 16 vCPUs (AMD EPYC).", "r²SCAN relaxation of the stack in our DFT code, 10 runs (390 atoms): 227 to 602 s each on 16 vCPUs (Intel Xeon)."]}